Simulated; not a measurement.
{"formula": "Ba8AgAu2P", "space_group": "P2/m", "property": "Bader charges", "method": {"name": "r²SCAN, with Bader's analysis of the density", "program": "our DFT code", "known_error": "In our tests on over 100 crystals, our DFT code's and VASP's mean charges of an element differed by 0.01 e in the median, and by about 0.3 e at most, in perchlorates, where our DFT code's match a calculation with all the electrons."}, "notes": ["A Bader charge is not an oxidation state: in a salt it's usually smaller, and in an alloy it also counts how the atoms share the space.", "Our own script averages the atoms' charges, and gives any maximum of the density on a bond between two like atoms of a non-metal or metalloid to those atoms.", "The values leave out spin–orbit coupling."], "caution": "Some of these results are doubtful; see the notes after them.", "structure": {"cell": {"a": 7.737, "b": 9.569, "c": 7.96, "beta": 90.68}, "sites": [["Ba", "2m", 0.2806, 0, 0.3296], ["Ba", "2n", 0.2689, 0.5, 0.306], ["Ba", "4o", 0.2221, 0.262, 0.8203], ["Ag", "1a", 0, 0, 0], ["Au", "2l", 0.5, 0.2565, 0.5], ["P", "1b", 0, 0.5, 0]], "relaxed_in": "r²SCAN", "starting_structure": "a calculated one from the Alexandria database"}, "values": {"mean_charges_e": null}, "ground_state": {"method": "r²SCAN", "program": "our DFT code", "energy_above_hull_meV_per_atom": 35, "magnetic_order": "ferromagnetic", "kind_of_order_is_decided_in_this_method": false}, "notes_on_the_results": {"notes": ["A run for this analysis departs from the ground state's: a moment differs by 0.54 μB. So one of the two isn't converged, or they are in different states. For that reason its figures, which follow, don't count as the crystal's values.", "Bader charges, in e, as each element's mean: Ba +0.93, Ag −1.65, Au −1.88 and P −2.00.", "The atoms' regions have mean volumes, in Å³, of: Ba 46.0, Ag 58.5, Au 58.5 and P 46.0.", "The remaining notes are on the crystal's structure and ground state.", "The magnetic order is undecided, since no order with opposed spins was tried. DFT often gives a metal weak moments that the real one lacks, so this one's may not be real."]}, "run_times": {"this_property": ["Our DFT code, r²SCAN single point with Bader charges (12 atoms, 150 k-points, spin-polarised): 6.3 min on 16 vCPUs (AMD EPYC)."]}}